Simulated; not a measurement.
{"formula": "InP", "space_group": "F-43m", "property": "sound speeds, the Debye temperature, and rough estimates of the thermal conductivity", "method": {"name": "Christoffel's equation for sound, starting from the crystal as relaxed in vdW-DF3-opt2", "program": "VASP 6.6.1", "run_in": "vdW-DF3-opt2", "by_quantity": ["Debye temperature, longitudinal speed of sound, transverse speed of sound: vdW-DF3-opt2, from the elastic constants"], "in_general": "The elastic constants, from strained cells in the ground state's own method, give the speeds and the Debye temperature. Cahill's model gives the conductivity of a glass, and Slack's formula a rough one for the crystal, with no scattering calculated and the anharmonicity guessed from Poisson's ratio. In our test on 51 measured crystals, with r²SCAN's elastic constants, Slack's was typically off by a factor of 2.6, either way. The ground state's own program gives the stresses. Our own scripts fit the elastic constants to them, and apply the published formulas."}, "values": {"longitudinal_sound_speed_of_a_polycrystal_in_km/s": 4.71, "shear_sound_speed_of_a_polycrystal_in_km/s": 2.56, "Debye_mean_of_the_sound_speeds_in_km/s": 2.83, "highest_sound_speed_in_any_direction_in_km/s": 5.01, "lowest_sound_speed_in_any_direction_in_km/s": 2.06, "acoustic_impedance_of_a_polycrystal_in_MRayl": 22.0, "Debye_temperature_from_the_elastic_constants_in_K": 285, "least_lattice_thermal_conductivity_at_300_K_by_Cahill's_model_in_W/(m_K)": 0.59, "lattice_thermal_conductivity_at_300_K_by_Slack's_formula_in_W/(m_K)": 11.2}, "structure": {"cell": {"a": 5.917}, "sites": [["In", "4a", 0, 0, 0], ["P", "4c", 0.25, 0.25, 0.25]], "relaxed_in": "vdW-DF3-opt2", "starting_structure": "a measured one from the Crystallography Open Database"}, "notes_on_the_results": {"notes": ["Sound, from the elastic constants by VASP's vdW-DF3-opt2: in a polycrystal 4.71 km/s lengthwise and 2.56 in shear, from a bulk modulus of 62.7 GPa, a shear modulus of 30.7 GPa and a density of 4.67 g/cm³. Its acoustic impedance is 22.0 MRayl.", "The three waves' speeds in km/s are 4.37, 2.96 and 2.96 along a. Over all directions they range from 2.06 to 5.01.", "Debye temperature: 285 K, from a mean speed of 2.83 km/s, which is over the single crystal's directions and weights the slowest waves most.", "Cahill's model gives 0.59 W/(m K) at 300 K for the conductivity that its lattice would have as a glass, which is roughly the least that it could have.", "Slack's formula gives 11 W/(m K) at 300 K, for 2 atoms in the primitive cell and a Grüneisen parameter of 1.71, which is only guessed from Poisson's ratio, 0.29. No scattering of phonons was calculated."]}, "run_times": {"this_calculation": ["The learned potential PET-OMat, finite-difference Hessian to precondition DFT's relaxation, 2 runs (2 atoms): 10 s each on 4 vCPUs (AMD EPYC).", "VASP, vdW-DF3-opt2 relaxation in a fixed cell for the elastic constants, 2 runs (2 atoms, 20×20×20 k-mesh, 2 steps): 3.3 to 4.5 min each on 16 vCPUs.", "Together these used 2.1 vCPU-hours."]}}